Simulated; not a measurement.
{"formula": "ScTc2Be9", "space_group": "P6_3/mmc", "property": "orbital make-up of the electronic states", "method": {"name": "r²SCAN, with Löwdin's projections of the states", "program": "our DFT code", "known_error": "In our tests on 61 crystals, our DFT code and VASP agreed within 0.05 eV on a centre and 1 point on a share nine times in ten, but another choice of orbitals often changes a share by 10 to 60% of itself, and typically moves a centre by 0.1 eV, or by 0.3 for an early metal's d and 0.7 for a metal's p."}, "notes": ["Our DFT code projects the states on free atoms' orbitals, made orthogonal by Löwdin's method, and our own script averages over energy, so counts and shares are approximate.", "A shell's centre is the mean energy of the middle 80% of its filled states, over all its element's atoms, and its marks are the means around their 10% and 90% points. Its count includes its share of the bonds, so a formally empty shell has one too.", "Energies are from the Fermi level, and states are counted down to −12 eV, or −17 for Sc 3d. A shell may have gaps between its marks, so its centre is a mean and needn't be a level. Weight in a distant band can pull a mark far out, and the centre too.", "Densities of states are of both spins, and are converged to about 5%, except beside narrow peaks and in dips. Those at the Fermi level are averaged over about 0.1 eV, so beside a steep edge they take in its tail.", "The rest of the states lies in shells that aren't named, such as most elements' outer s, or in no orbital, as between the atoms. Most metals' empty p shells aren't projected on, so their neighbours' counts and shares take in part of that weight.", "The d shell of Sc is wide enough to take in part of the neighbours' states, so its weight in the filled states and at the Fermi level can be too high."], "structure": {"cell": {"a": 4.401, "c": 14.081}, "sites": [["Sc", "2c", "1/3", "2/3", 0.25], ["Tc", "4f", "1/3", "2/3", 0.031], ["Be", "2a", 0, 0, 0], ["Be", "2b", 0, 0, 0.25], ["Be", "2d", "1/3", "2/3", 0.75], ["Be", "12k", 0.1694, 0.3388, 0.6217]], "relaxed_in": "r²SCAN", "starting_structure": "a calculated one from the Alexandria database"}, "values": {"filled_shells": {"Sc 3d": {"electrons_per_atom": 1.8, "centre_eV": -2.31, "lower_mark_eV": -5.6, "upper_mark_eV": -0.7}, "Tc 4d": {"electrons_per_atom": 5.9, "centre_eV": -2.86, "lower_mark_eV": -5.2, "upper_mark_eV": -0.9}}, "states_at_the_fermi_level_per_eV_per_atom": 0.22, "mean_states_per_eV_per_atom_in_ranges_from_the_fermi_level": {"−1.5 to 0 eV": 0.31, "−0.3 to 0 eV": 0.21, "0 to 0.3 eV": 0.3, "0 to 1.5 eV": 0.37}, "shares_at_the_fermi_level_percent": {"Tc 4d": 64, "Sc 3d": 8, "the rest": 28}, "states_at_the_fermi_level_per_eV_per_atom_of_its_element": {"Sc 3d": 0.2, "Tc 4d": 0.83}}, "ground_state": {"method": "r²SCAN", "program": "our DFT code", "energy_above_hull_meV_per_atom": 0, "magnetic_order": "none"}, "notes_on_the_results": {"notes": ["Within 1.5 eV of the Fermi level the density of states, per eV and atom and averaged over about 0.1 eV, is highest (0.57) at +1.40 eV. Within 1.5 eV of the Fermi level it is lowest (0.17) at −0.55 eV."]}, "run_times": {"this_property": ["Our DFT code, r²SCAN single point with density of states (24 atoms, 243 k-points, 1,445-point k-mesh for the density of states): 19 s on 16 vCPUs (Intel Xeon)."]}}